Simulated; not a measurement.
{"formula": "CuCd3Cl8", "space_group": "C2/m", "property": "orbital make-up of the electronic states", "method": {"name": "r²SCAN+U+rVV10 (U = 3 eV on Cu), with Löwdin's projections of the states", "program": "our DFT code", "known_error": "In our tests on eleven compounds of Cr to Ni, VASP's U, which acts on other orbitals than our DFT code's, gave the d states 1 to 9 points more of the valence edge, in one made the lowest empty state another band's, and moved the d states' centre up by up to 0.4 eV and the anion's p down by up to 0.6 in the five where those were compared, while another choice of orbitals often changes a share by 10 to 60% of itself."}, "notes": ["Our DFT code projects the states on free atoms' orbitals, made orthogonal by Löwdin's method, and our own script averages over energy, so counts and shares are approximate.", "A shell's centre is the mean energy of the middle 80% of its filled states, over all its element's atoms, and its marks are the means around their 10% and 90% points. Its count includes its share of the bonds, so a formally empty shell has one too.", "In our tests against measurement (in arXiv:1505.05245 and arXiv:2007.11150), r²SCAN put the d states of Zn and Cd 1.6 to 3.2 eV too high.", "Energies are from the valence-band top, and states are counted down to −12 eV, or −17 for Cd 4d and Cl 3p. A shell may have gaps between its marks, so its centre is a mean and needn't be a level. Weight in a distant band can pull a mark far out, and the centre too.", "The U lowers the filled states of the shell that it acts on and raises the empty ones, so these figures depend on its size.", "The shares of the highest filled and the lowest empty state are means over any states that are degenerate with them. Those within 0.3 eV can differ, since a flatter band nearby can outweigh that state.", "The rest of the states lies in shells that aren't named, such as most elements' outer s, or in no orbital, as between the atoms. Most metals' empty p shells aren't projected on, so their neighbours' counts and shares take in part of that weight.", "The remaining notes are on the crystal's structure and ground state.", "In our tests on five chlorides and bromides, the gap in r²SCAN with a U was up to 1.5 eV too narrow.", "r²SCAN+U+rVV10 can choose the wrong magnetic order, or give one to a crystal that really has none."], "caution": "The crystal's structure or ground state is in some doubt; see the notes after the results.", "values": {"filled_shells": {"Cu 3d": {"electrons_per_atom": 9.3, "centre_eV": -3.52, "lower_mark_eV": -4.8, "upper_mark_eV": -1.7}, "Cd 4d": {"electrons_per_atom": 10.0, "centre_eV": -6.81, "lower_mark_eV": -7.1, "upper_mark_eV": -6.2}, "Cl 3p": {"electrons_per_atom": 5.6, "centre_eV": -1.87, "lower_mark_eV": -3.9, "upper_mark_eV": -0.5}}, "shares_within_0.3_eV_of_the_valence_band_top_percent": {"Cl 3p": 80, "Cu 3d": 18, "Cd 4d": 1, "the rest": 1}, "shares_within_0.3_eV_of_the_conduction_band_bottom_percent": {"Cu 3d": 58, "Cl 3p": 39, "the rest": 2}, "shares_of_the_highest_filled_state_percent": {"Cl 3p": 79, "Cu 3d": 20, "the rest": 1}, "shares_of_the_lowest_empty_state_percent": {"Cu 3d": 60, "Cl 3p": 36, "the rest": 3}}, "structure": {"cell": {"a": 12.898, "b": 7.591, "c": 7.317, "beta": 127.51}, "sites": [["Cu", "2a", 0, 0, 0], ["Cd", "2b", 0, 0.5, 0], ["Cd", "4e", 0.25, 0.25, 0], ["Cl", "4i", 0.2239, 0, 0.2321], ["Cl", "4i", 0.2448, 0, 0.7505], ["Cl", "8j", -0.0026, 0.2442, 0.7551]], "relaxed_in": "r²SCAN+U+rVV10 (U = 3 eV on Cu)", "starting_structure": "a calculated one from the Alexandria database"}, "ground_state": {"method": "r²SCAN+U+rVV10", "program": "our DFT code", "energy_above_hull_meV_per_atom": 28, "magnetic_order": "antiferromagnetic"}, "notes_on_the_results": {"notes": ["The remaining notes are on the crystal's structure and ground state.", "The electrons with a U may settle in several states, and this is the lowest that a search found in this cell."]}, "run_times": {"this_property": ["Our DFT code, r²SCAN+U+rVV10 single point with density of states (24 atoms, 48 k-points, 384-point k-mesh for the density of states, spin-polarised): 3.0 min on 16 vCPUs (Intel Xeon)."]}}